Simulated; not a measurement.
{"formula": "CuAuZn6", "space_group": "P-1", "property": "plasma frequency and Fermi velocity", "method": {"name": "r²SCAN", "program": "The DFT code and BoltzTraP2 26.3.1", "known_error": "In our tests on 28 metals, its plasma frequencies missed the measured ones by 13% in the median and were mostly too high, most of all in the magnets Fe and FeSn, at 1.7 and 2.6 times the measured."}, "notes": ["BoltzTraP2 interpolated the bands from 8004 irreducible k-points. The sums over the Fermi surface are at 300 K, without spin–orbit coupling. The plasma frequency is Drude's, unscreened. All electrons are taken to have one mean free path λ, which isn't calculated. Correlations that make electrons heavier are left out.", "The remaining notes are on the crystal's structure and ground state.", "The crystal's structure is within 0.1 Å of space group R-3."], "values": {"plasma_frequency_eV": 7.18, "rms_fermi_velocity_1e5_m_per_s": 11.2, "resistivity_times_mean_free_path_1e-16_ohm_m2": 11.2, "lowest_plasma_frequency_eV": 7.15, "highest_plasma_frequency_eV": 7.23, "resistivity_times_mean_free_path_along_best_axis_1e-16_ohm_m2": 10.9, "resistivity_times_mean_free_path_along_worst_axis_1e-16_ohm_m2": 11.8}, "structure": {"cell": {"a": 4.887, "b": 4.887, "c": 4.886, "alpha": 94.77, "beta": 94.72, "gamma": 95.08}, "sites": [["Cu", "1a", 0, 0, 0], ["Au", "1h", 0.5, 0.5, 0.5], ["Zn", "2i", 0.0301, 0.4447, 0.7529], ["Zn", "2i", 0.2466, 0.9689, 0.5559], ["Zn", "2i", 0.4445, 0.7527, 0.0303]], "relaxed_in": "r²SCAN", "starting_structure": "a calculated one from the Alexandria database"}, "ground_state": {"method": "r²SCAN", "program": "dft", "energy_above_hull_meV_per_atom": 56, "magnetic_order": "none"}, "notes_on_the_results": {"notes": ["The plasma frequency is 7.23 eV at 11° from [11−1], 7.16 along [1−10] and 7.15 at 23° from the normal to the ab plane, with a root mean square of 7.18. On their own k-mesh, these sums have 0.23 states per eV and atom at the Fermi level.", "The resistivity times λ is 10.9 × 10⁻¹⁶ Ω m² at 11° from [11−1], 11.0 along [1−10] and 11.8 at 6° from [111], with a harmonic mean of 11.2."]}, "run_times": {"this_property": ["r²SCAN single point with band energies, 11 runs (8 atoms, 432 k-points): from 14 s (bands at 344 k-points) to 45 s (bands at 2,001 k-points) on 16 vCPUs (AMD EPYC), summing to 4.6 min.", "BoltzTraP2, band interpolation and Boltzmann transport, 3 runs (8 atoms): from 9 s (4 bands, 344 irreducible k-points) to 51 s (5 bands, 2,748 irreducible k-points) on 4 vCPUs (AMD EPYC), summing to 73 s.", "BoltzTraP2, band interpolation and Boltzmann transport (8 atoms, 5 bands, 8,004 irreducible k-points): 2.8 min on 32 vCPUs (AMD EPYC).", "Together these used 2.8 vCPU-hours."]}}